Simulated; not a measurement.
{"formula": "ScCoZn", "space_group": "Pnma", "property": "magnetic ground state among collinear orders", "method": {"name": "r²SCAN", "program": "dft", "known_error": "On metals of V to Ni other than oxides and halides in our tests, it told rightly whether a magnet has a net moment or is an antiferromagnet in 82 of 96, made strong magnets' net moments 14% too large on average, and gave moments to 13 of 22 that have no magnetic order. Its competing phases and elements may have used any of our builds. Put on one zero, their energies agreed within 0.13 meV per atom in nine of ten, but about one magnetic run in fifty ended in another state."}, "notes": ["The moments are spins alone, and a site's is that within a sphere whose radius is about 0.4 of its atom's shortest bond.", "r²SCAN puts the magnetic metals Cr, Fe and Co too low in energy beside many of their compounds, so one that has been made can seem unstable, most of all where that element is among its competing phases.", "Plain r²SCAN's moments in the antiferromagnetic metals that we tested were about right where the measured ones are large, but 1 to 2 μB too high where those are about 2 μB or less. Plain r²SCAN also gives moments, small or large, to many metals that have no magnetic order."], "caution": "Some of these results are doubtful; see the notes after them.", "values": {"magnetic_order": "antiferromagnetic", "kind_of_order_is_decided_in_this_method": true, "net_moment_μB_per_formula_unit": 0.0, "site_moments_μB": {"Sc": [0.11, -0.11], "Co": [1.26, -1.26]}, "list_of_orders": [{"order": "the ground state's order (spins opposed in none of the Co–Co pairs at 3.62 Å, none at 3.70 Å and all at 4.24 Å)", "energy_meV_per_magnetic_atom": -35}, {"order": "spins opposed in none of the Co–Co pairs at 3.62 Å, half at 3.70 Å and all at 4.24 Å", "energy_meV_per_magnetic_atom": -18.2}, {"order": "spins opposed in none of the Co–Co pairs at 3.62 Å, half at 3.70 Å and none at 4.24 Å", "energy_meV_per_magnetic_atom": -14.5}, {"order": "spins opposed in none of the Co–Co pairs at 3.62 Å, half at 3.70 Å and half at 4.24 Å", "energy_meV_per_magnetic_atom": -12.3}, {"order": "parallel spins (1.0 μB on Co)", "energy_meV_per_magnetic_atom": 0}, {"order": "spins opposed in all of the Co–Co pairs at 3.62 Å, none at 3.70 Å and half at 4.24 Å (0.9 μB on Co)", "energy_meV_per_magnetic_atom": 45}]}, "structure": {"cell": {"a": 6.532, "b": 3.59, "c": 7.905}, "sites": [["Sc", "4c", 0.0428, 0.25, 0.1757], ["Co", "4c", 0.2519, 0.25, 0.8676], ["Zn", "4c", 0.1343, 0.25, 0.5609]], "relaxed_in": "r²SCAN", "starting_structure": "a calculated one from the Alexandria database"}, "ground_state": {"method": "r²SCAN", "program": "dft", "energy_above_hull_meV_per_atom": 121}, "notes_on_the_results": {"notes": ["By their coarse meshes of k-points, the list's energies can be several meV off.", "Spins are parallel out to 3.76 Å, and opposed in all of the Co–Co pairs at 4.26 Å and in all at 4.29 Å. The spins form alternating (010) layers, 1.8 Å apart.", "This is the lowest state found from 13 collinear starts. The list's distances and energies, per Co, are from rougher runs with fewer k-points, on the structure relaxed from parallel spins. With the two compared states relaxed and with the full k-points, this state lies 38 meV per Co below parallel spins. The list leaves out further states, from −6.4 up."]}}